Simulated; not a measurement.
{"formula": "Ti2TaO6", "space_group": "P4_2nm", "property": "surface energy and band edges", "of": {"face": "(1 0 0)", "terminations": ["3 O, with Ti2Ta at 0.93 Å beneath it as cut", "3 O, with Ti2Ta at 0.93 Å beneath it as cut"]}, "method": {"name": "r²SCAN+U (U = 1.4 eV on Ti) on a slab", "program": "dft"}, "notes": ["The cut breaks 9.4 Ti–O (1.97 to 2.03 Å) and 4.7 Ta–O (1.99 Å) bonds per nm², for the two new faces together.", "The slab's two sides end in the same planes, but their atoms may lie differently, so its energy and stress are their means, and any pair of numbers has one for each.", "In the slab, the orbitals that have a U started from the crystal's own filling. The free atoms were slightly shaken. The outer ions' other fillings weren't searched, and one may lie lower.", "The slab is bare and stoichiometric. A learned potential (PET-OMat) chose its cut and starting positions, from which r²SCAN+U relaxed it.", "The values leave out spin–orbit coupling.", "The remaining notes are on the crystal's structure and ground state.", "r²SCAN+U can choose the wrong magnetic order, or give one to a crystal that really has none.", "A U can give moments to a compound with one d electron that really has none, as it does the metal SrVO₃, and VO₂, whose ions really pair.", "With a U, an order of the d orbitals can distort a crystal far more than it really does."], "caution": "Some of these results are doubtful; see the notes after them.", "structure": {"cell": {"a": 4.681, "c": 9.096}, "sites": [["Ti", "2a", 0, 0, 0], ["Ti", "2a", 0, 0, 0.3291], ["Ta", "2a", 0, 0, 0.6608], ["O", "4c", 0.1939, 0.1939, 0.8297], ["O", "4c", 0.1995, 0.1995, 0.155], ["O", "4c", 0.2028, 0.2028, 0.503]], "relaxed_in": "r²SCAN+U (U = 1.4 eV on Ti)", "starting_structure": "a guess, made by putting other elements into another crystal's structure, and relaxing or resizing it with learned potentials", "slab": {"atoms": 54, "thickness_A": 14.0, "surface_cell": {"a": 4.68, "b": 9.1, "gamma": 90.0}}}, "values": {"mean_surface_energy_J_per_m2": null, "ionisation_energy_eV": null, "electron_affinity_eV": null}, "ground_state": {"method": "r²SCAN+U", "program": "dft", "energy_above_hull_meV_per_atom": 2, "magnetic_order": "antiferromagnetic", "kind_of_order_is_decided_in_this_method": false}, "notes_on_the_results": {"notes": ["Those differ slightly, which adds to the error of any difference between the runs, and can by itself fail a check.", "The slab, or the cell that it's set against, may not have kept the crystal's state of spins and orbitals. So its figures are unreliable, and none is given as a value.", "The remaining notes are on the crystal's structure and ground state.", "The crystal's relaxation began in space group P4_2/mnm with 18 atoms in the primitive cell, and didn't keep that symmetry.", "Against the structure on which the magnetic orders were first compared, the lowest one's relaxation shifts atoms by up to 0.07 Å."], "on_the_method": {"known_error": "None applies, since it gives no value."}}, "run_times": {"this_property": ["The learned potential PET-OMat, first guess at the structure, which DFT may not use (18 atoms): 9 s on 4 vCPUs (AMD EPYC).", "The learned potential PET-OMat, screening and relaxations of candidate slabs, 4 runs: from 1.8 min (at most 96 atoms, 1 face) to 4.7 min (at most 96 atoms, 11 faces) on 16 vCPUs, summing to 12 min.", "r²SCAN+U relaxation in a fixed cell, 6 runs (spin-polarised): from 63 s (18 atoms, 192 k-points, 8 steps) to 17 min (108 atoms, 12 k-points, cell with vacuum, 12 steps) on 16 vCPUs (AMD EPYC), summing to 42 min.", "r²SCAN+U single point, 8 runs (spin-polarised): from 31 s (18 atoms, 220 k-points) to 4.8 min (108 atoms, 20 k-points, cell with vacuum) on 16 vCPUs (AMD EPYC), summing to 13 min.", "r²SCAN+U single point with band energies (108 atoms, 20 k-points, bands at 17 k-points, spin-polarised, cell with vacuum): 8.8 min on 16 vCPUs (AMD EPYC).", "r²SCAN+U single point with band energies, 2 runs (18 atoms, bands at 1 k-point, spin-polarised): 26 s (75 k-points) and 31 s (108 k-points) on 4 vCPUs (AMD EPYC).", "HSE06 single point with band energies (18 atoms, 75 k-points, bands at 9 k-points, spin-polarised): 80 s on 16 vCPUs (AMD EPYC).", "HSE06 single point, unfinished (72 atoms, 6 k-points, spin-polarised, cell with vacuum): 20 h on 16 vCPUs (AMD EPYC).", "r²SCAN+U relaxation in a fixed cell (54 atoms, 15 k-points, spin-polarised, cell with vacuum, 17 steps): 46 min on 16 vCPUs (AMD EPYC).", "r²SCAN+U single point, with its SCF unconverged (144 atoms, 12 k-points, spin-polarised, cell with vacuum): 96 min on 32 vCPUs (AMD EPYC).", "r²SCAN+U single point (144 atoms, 12 k-points, spin-polarised, cell with vacuum): 5.0 h on 32 vCPUs (AMD EPYC).", "Together these used 565 vCPU-hours.", "These runs were for 3 cuts of its faces together."]}}